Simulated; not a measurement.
{"formula": "SrBeUN3", "space_group": "P2_1/m", "property": "band gap", "method": {"name": "HSE06, without phonons or spin–orbit coupling", "program": "dft", "known_error": "We have no test on such magnets, and in our tests on four magnetic dioxides of actinides HSE06 missed the measured gap by 0.3 eV on average."}, "notes": ["Whether the gap is direct is judged in the zone of the magnetic cell, which is twice as large as the crystal's primitive cell and folds its bands.", "Spin–orbit coupling, which is left out, splits a partly filled f shell, and may change this gap markedly.", "The remaining notes are on the crystal's structure and ground state.", "A partly filled 5f shell has several states in r²SCAN, and a calculation can end in one that is up to 0.1 eV per atom above the lowest, with another gap and another ranking of the magnetic orders. In our tests against measurement, r²SCAN bound U₂N₃ too strongly, by 0.12 to 0.15 eV per atom, though it had UN's formation energy right.", "The ground state's moments on uranium are the spins alone, without the orbital moments that spin–orbit coupling brings. The real moments on uranium, and their order, may be quite different, or they may vanish.", "r²SCAN puts the filled 5f levels of uranium too high and the empty ones too low, so the real gap may be much wider than r²SCAN's.", "r²SCAN can choose the wrong magnetic order, or give one to a crystal that really has none."], "values": {"band_gap_eV": 2.69, "gap_type": "indirect", "least_direct_gap_eV": 2.76, "band_gap_with_spin_orbit_eV": null}, "structure": {"cell": {"a": 7.117, "b": 3.43, "c": 7.331, "beta": 103.44}, "sites": [["Sr", "2e", 0.2315, 0.25, 0.1871], ["Be", "2e", 0.5986, 0.25, 0.0681], ["U", "2e", 0.1756, 0.25, 0.6696], ["N", "2e", 0.4766, 0.25, 0.8437], ["N", "2e", 0.8432, 0.25, 0.1344], ["N", "2e", 0.8543, 0.25, 0.5458]], "relaxed_in": "r²SCAN", "starting_structure": "a calculated one from the Alexandria database"}, "ground_state": {"method": "r²SCAN", "program": "dft", "energy_above_hull_meV_per_atom": 35, "band_gap_eV": 1.01, "band_gap_with_spin_orbit_eV": 0.83, "magnetic_order": "antiferromagnetic"}, "notes_on_the_results": {"notes": ["HSE06 with spin–orbit coupling isn't set up here for magnets. The change that the coupling makes in r²SCAN would leave a gap of 2.50 eV, but what it does to this partly filled shell there needn't hold in HSE06."]}, "run_times": {"this_property": ["HSE06 single point with band energies, 2 runs (24 atoms, 3×3×3 k-mesh, bands at 12 k-points, spin-polarised): 15 to 22 min each on 16 vCPUs (Intel Xeon).", "PBEsol+U single point, 2 runs (24 atoms, 8 k-points, spin-polarised): 28 to 57 s each on 4 vCPUs (Intel Xeon).", "PBEsol+U search for the lowest filling of the orbitals (24 atoms, 8 k-points, spin-polarised, light settings): 46 s on 4 vCPUs (Intel Xeon).", "Together these used 9.8 vCPU-hours."]}}